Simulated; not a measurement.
{"formula": "MoO2", "space_group": "P4_2/mnm", "property": "a calculation that gave no result", "of": {"calculation": "magnetocrystalline anisotropy", "settings": {"functional": "r2SCAN", "self-consistent": false}}, "method": {"name": "magnetocrystalline anisotropy, for the crystal as relaxed in r²SCAN+U (U = 2.7 eV on Mo)", "program": "dft"}, "notes": ["The remaining notes are on the crystal's structure and ground state.", "r²SCAN+U can choose the wrong magnetic order, or give one to a crystal that really has none."], "caution": "The crystal's structure or ground state is in some doubt; see the notes after the results.", "structure": {"cell": {"a": 4.655, "c": 3.201}, "sites": [["Mo", "2a", 0, 0, 0], ["O", "4f", 0.3033, 0.3033, 0]], "relaxed_in": "r²SCAN+U (U = 2.7 eV on Mo)", "starting_structure": "a calculated one from the Materials Project"}, "ground_state": {"method": "r²SCAN+U", "program": "dft", "energy_above_hull_meV_per_atom": 0, "magnetic_order": "ferromagnetic"}, "notes_on_the_results": {"notes": ["The anisotropy is not settled, since the spins' response to spin–orbit coupling could not be solved.", "The remaining notes are on the crystal's structure and ground state.", "The crystal's relaxation moved far from the starting structure.", "The crystal's relaxation began in space group P2_1/c with 12 atoms in the primitive cell, and ended within 0.03 Å of the higher symmetry of space group P4_2/mnm.", "One compound that might be among its lowest competing phases, Mo₄O₁₁ (from the Materials Project, space group Pna2_1, with 60 atoms in its primitive cell), went uncalculated, so the energy above the hull may be too low.", "Learned potentials relaxed some other structures of this formula and put them higher, and DFT didn't calculate them, so one may still be lower.", "The crystal comes out as a metal with its U, which suits insulators: a U favours moments, and an order of charges or orbitals that would open a gap can be missed.", "A U works against bonds between atoms of Mo or W, and favours moments in their place: in our tests with r²SCAN, it removed the pairs of MoO₂'s measured structure, and took the real La₂Mo₂O₇ from 9 to 67 meV per atom above the hull. Here such atoms have moments and lie near enough to bond, so those moments, the structure and any gap may be false, and the crystal may seem more stable than it is."]}, "run_times": {"this_calculation": ["r²SCAN single point with force-theorem magnetic anisotropy, stopped by an error (12 atoms, 288 k-points, spin-polarised): 29 s on 16 vCPUs (AMD EPYC)."]}}